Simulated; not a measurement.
{"formula": "Ni2F5", "space_group": "C2/m", "property": "magnetic ordering temperature, exchange couplings and magnons", "method": {"name": "r²SCAN linear response, with a classical Monte Carlo", "program": "The DFT code and UppASD 6.0.2", "known_error": "For each of ten metals of 3d elements in our tests, it gave too high an ordering temperature, by a factor of up to two, and for SrFeO₃ by four."}, "notes": ["These values belong to the calculated collinear order, which may well not be the real one, and another order would have others.", "The spins are turned slightly, with all the electrons free to relax, and the energy is mapped on E = −Σ J e·e over pairs of unit vectors, so a positive J favours parallel spins.", "The response is on a k-mesh of 1,152 points, with 82 empty bands and a smearing of 0.1 eV.", "The response leaves out the U with which the crystal was relaxed.", "The model leaves out anisotropy, which can hold a collinear order against a small gain.", "The Curie–Weiss temperature is much rougher than an ordering temperature, and can have the wrong sign where couplings compete.", "A coupling's neighbours are the number of such pairs that an atom of its first site has, on average.", "An element's sites are numbered as they come in the structure.", "The remaining notes are on the crystal's structure and ground state.", "r²SCAN+U can choose the wrong magnetic order, or give one to a crystal that really has none."], "caution": "Some of these results are doubtful; see the notes after them.", "structure": {"cell": {"a": 9.138, "b": 3.576, "c": 6.198, "beta": 128.13}, "sites": [["Ni", "2a", 0, 0, 0], ["Ni", "2d", 0, 0.5, 0.5], ["F", "2b", 0, 0.5, 0], ["F", "4i", 0.0449, 0, 0.3536], ["F", "4i", 0.2492, 0, 0.1755]], "relaxed_in": "r²SCAN+U (U = 2.4 eV on Ni)", "starting_structure": "a calculated one from the Open Quantum Materials Database"}, "values": {"curie_temperature_K": null, "mean_field_temperature_K": null, "curie_weiss_temperature_K": 74, "model_keeps_the_order": false, "magnon_bandwidth_meV": null, "mean_spins_with_what_they_induce_μB": {"Ni1": 1.13, "Ni2": 1.87}, "chief_couplings": [{"pair": "Ni1–Ni1", "distance_Å": 3.58, "neighbours": 2, "J_meV": 37.8}, {"pair": "Ni1–Ni1", "distance_Å": 6.2, "neighbours": 2, "J_meV": 2.1}, {"pair": "Ni1–Ni1", "distance_Å": 7.15, "neighbours": 2, "J_meV": -4.6}, {"pair": "Ni1–Ni1", "distance_Å": 7.15, "neighbours": 4, "J_meV": 0.0}, {"pair": "Ni2–Ni2", "distance_Å": 3.58, "neighbours": 2, "J_meV": -6.4}, {"pair": "Ni2–Ni2", "distance_Å": 7.21, "neighbours": 2, "J_meV": 5.6}, {"pair": "Ni1–Ni2", "distance_Å": 3.58, "neighbours": 4, "J_meV": 0.27}, {"pair": "Ni1–Ni2", "distance_Å": 3.6, "neighbours": 2, "J_meV": -2.4}]}, "ground_state": {"method": "r²SCAN+U", "program": "dft", "energy_above_hull_meV_per_atom": 99, "magnetic_order": "ferromagnetic", "kind_of_order_is_decided_in_this_method": false}, "notes_on_the_results": {"notes": ["An oxide or a halide without a gap is often a false metal, whose couplings can be far from the real crystal's.", "In this calculation it is a metal.", "All of one atom's couplings add up to: Ni1 +74.7, Ni2 −1.33 meV. The model fades them out between 7 and 14 Å, and each sum is of the faded ones, though the chief couplings are given whole.", "Cooled in UppASD, the model ends in a spiral or canted state, 7.1 meV per spin below this order. That gain is 27.8% of the cooled state's energy. In that state the Ni2–Ni2 pairs at 3.58 Å that are parallel in this order have a mean cosine of −0.99, and the Ni1–Ni2 pairs at 3.60 Å that are parallel in this order have a mean cosine of −0.11.", "In a classical Monte Carlo (UppASD) the cooled state orders at 129 K, against 298 K in mean field. Since that state isn't the collinear order that was calculated, neither of its temperatures is given as a value. Couplings from small turns may not hold so far from the calculated order, so they suggest only that turning some spins would lower it. Pairs with the small moments of Ni1 carry 81% of the couplings. Such moments change their size as they turn, which the model leaves out, so the temperatures are rough.", "The remaining notes are on the crystal's structure and ground state.", "The crystal's relaxation began in space group P-1 with 7 atoms in the primitive cell, and ended within 0.03 Å of the higher symmetry of space group C2/m.", "The magnetic order is undecided, since the lowest states are too close to rank with confidence.", "The crystal comes out as a metal with its U, which suits insulators: a U favours moments, and an order of charges or orbitals that would open a gap can be missed."]}, "run_times": {"this_property": ["r²SCAN single point (7 atoms, 240 k-points, spin-polarised, light settings): 72 s on 4 vCPUs (Intel Xeon).", "r²SCAN single point with exchange couplings (7 atoms, 1,152 k-points, spin-polarised): 63 min on 16 vCPUs (Intel Xeon).", "UppASD, classical Heisenberg Monte Carlo temperature scan with the model's ground state (2 spins and 282 couplings per cell, supercells of some thousands of spins): 30 s on 16 vCPUs (AMD EPYC).", "Together these used 17 vCPU-hours."]}}